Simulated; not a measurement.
{"formula": "Pd14AuSn", "space_group": "Amm2", "property": "Mössbauer parameters", "of": {"nucleus": "119Sn"}, "method": {"name": "r²SCAN", "program": "dft", "known_error": "In our tests its isomer shifts missed 27 measured ones by 0.12 mm/s on average, and its splittings were typically a quarter off, and too large for tin(II)."}, "notes": ["The parameters are for atoms at rest. Velocities are for the γ ray of 23.87 keV. The splitting has the sign of eQVzz, for the excited level's tabulated quadrupole moment Q of −132 mb (Stone, IAEA, INDC(NDS)-0833, 2021).", "The hyperfine field rests on the calculated magnetic order, leaves out its orbital and dipolar parts, and isn't given as a value. At Sb in Pd₂MnSb it was 15% too large (Phys. Rev. C 13, OSTI 7362589).", "The isomer shift is against CaSnO₃ or SnO₂, from the density at the nucleus by a straight line that is fitted to the measured shifts of 27 sites. How well it ranks similar crystals hasn't been tested.", "Spin–orbit coupling is left out, which can move the gradients at and beside Au and Sn. In our tests it moved some heavy elements' by next to nothing, and Bi's in Bi₂Se₃ by over half.", "The gradients are those of the magnetic state, whose order, uneven filling of the orbitals or slight distortion can give a site a gradient or an asymmetry that the structure's symmetry forbids."], "caution": "The crystal's structure or ground state is in some doubt; see the notes after the results.", "structure": {"cell": {"a": 9.133, "b": 5.628, "c": 9.584}, "sites": [["Pd", "2a", 0, 0, 0], ["Pd", "2a", 0, 0, 0.4997], ["Pd", "4c", 0.2463, 0, 0.1685], ["Pd", "4c", 0.2491, 0, 0.6689], ["Pd", "4d", 0, 0.2497, 0.7497], ["Pd", "4e", 0.5, 0.2488, 0.0876], ["Pd", "8f", 0.2484, 0.2487, 0.9191], ["Au", "2b", 0.5, 0, 0.3371], ["Sn", "2b", 0.5, 0, 0.8374]], "relaxed_in": "r²SCAN", "starting_structure": "a calculated one from the Alexandria database"}, "values": {"sites": {"Sn": {"isomer_shift_mm_per_s": 1.5, "quadrupole_splitting_mm_per_s": -0.43, "Vzz_1e21_V_per_m2": 5.15, "asymmetry": 0.1, "Vzz_axis": "along b (towards a neighbouring Au)", "contact_hyperfine_field_T": null}}}, "ground_state": {"method": "r²SCAN", "program": "dft", "energy_above_hull_meV_per_atom": 40, "magnetic_order": "ferromagnetic", "kind_of_order_is_decided_in_this_method": false}, "notes_on_the_results": {"notes": ["At Sn the calculation gives a contact hyperfine field of +4.2 T, counted as positive along the crystal's net spin moment.", "By Löwdin's projections, Sn's valence shell holds 1.35 s and 2.59 p electrons, of which the p orbital along the axis of Vzz holds 0.86 electrons, and the two across it 0.87 each on average. These counts move charge from anions to cations, so they compare only between sites with like neighbours, and to about 0.03 electron. In our tests an imbalance of under 0.2 electron followed the gradient poorly. In a few test crystals an s electron was worth about +3.6 mm/s of shift, and a p electron −0.4.", "The remaining notes are on the crystal's structure and ground state.", "The magnetic order is undecided, since the lowest states are too close to rank with confidence. DFT often gives a metal weak moments that the real one lacks, so this one's may not be real."]}, "run_times": {"this_property": ["r²SCAN single point with electric field gradients, 2 runs (16 atoms, spin-polarised): 55 s (360 k-points) and 5.9 min (864 k-points) on 16 vCPUs.", "r²SCAN single point (16 atoms, 960 k-points, spin-polarised): 7.1 min on 16 vCPUs (Intel Xeon).", "Together these used 3.7 vCPU-hours."]}}